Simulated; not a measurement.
{"reaction": "P(NEtMe)3 + NH3 → P(NH2)(NEtMe)2 + HNEtMe", "what": "Exchange of NEtMe in tris(ethylmethylamino)phosphine with NH3, in the gas", "ligands": {"NEtMe": "ethylmethylamido", "NH2": "amido"}, "about": "Each species is calculated as one uncharged molecule in vacuum, in its lowest form found, whatever its form in a real solid, liquid or vapour. Molecules are chosen to fill series, and some have never been made.", "series": ["Exchange of NEtMe in M(NEtMe)3 with NH3, in the gas", "Exchange of X in PX3 with NH3, in the gas"], "method": {"program": "The DFT code, in Gaussian basis sets, with all electrons and scalar relativity (X2C).", "structures": "Shapes, conformers and spins were searched with the learned potential OrbMol-v2. The lowest few of each spin were then relaxed in PBE0-D3(BJ), which also gave the harmonic vibrations. That used x2c-TZVPPall on C and H, and the energies' basis on other atoms.", "energies": "Single points on those structures, each with a search for lower electronic states, in x2c-TZVPPall (quadruple zeta from K on) with added diffuse functions, and with no counterpoise correction. Open shells are unrestricted, and so is a singlet where that lowers it. Each species has the spin that is lowest in ωB97M-V, which is the main method. ωB97M(2) is a double hybrid.", "CCSD(T)": "On restricted Hartree–Fock orbitals, in x2c-TZVPPall, plus MP2's change on going to x2c-QZVPPall with added diffuse functions. Hf to Hg instead have cc-pwCVTZ-PP and cc-pwCVQZ-PP, with core potentials. The valence is correlated, with any shells just under it, and the rest is frozen. It isn't extrapolated to a complete basis.", "thermal_terms": "An ideal gas at 1 bar, of rigid rotors with PBE0-D3(BJ)'s unscaled harmonic vibrations. The entropy of modes under about 100 cm⁻¹ is damped by Grimme's formula. Only one conformer counts, so entropies and free energies of floppy molecules are rough. All the methods share these terms, and the spin–orbit shift.", "charges_and_bond_orders": "Intrinsic charges and spin populations come from the DFT code's own form of intrinsic atomic orbitals, and bond orders are Wiberg–Mayer indices in similar orbitals.", "spin_orbit_coupling": "Only degenerate radicals' first-order lowering is counted, from their PBE0 orbitals, or for a free atom from the DFT code's built-in PBE atom."}, "check_against_measurements": "This reaction counts as unchecked, as the check had too few cases like it. On 30 measured exchange enthalpies (nearly all the mean, per ligand, of replacing all of a centre's halides, methyls or hydrides with HF or water), ωB97M-V is off by a mean of 5 kJ/mol (11%), and passes the marks that were set beforehand.", "check_of_the_search": "Of 139 random reactions that were searched again, with 2.5 times the effort and other random starts, 0 of 263 species and 2 of 32 saddles came out over 4 kJ/mol lower. The largest fall in a barrier was 41 kJ/mol (13%). The reaction enthalpies moved by a mean of 0.1 kJ/mol (0.04%). That leaves out 1 whose repeat hadn't ended.", "products_less_reactants": {"enthalpy_at_298_K_kJ_per_mol": {"ωB97M-V": 8.8, "PBE0-D3(BJ)": 6.4, "r²SCAN-D4": 6.0, "ωB97M(2)": 9.6, "CCSD(T)": 10.1}, "agreement": "The 5 values agree on its sign. They span 4 kJ/mol, or 46% of ωB97M-V's.", "its_parts_kJ_per_mol": {"ωB97M-V electronic energy": 7.2, "spin–orbit shift": 0.0, "PBE0-D3(BJ) zero-point energy": 5.8, "heating to 298 K": -4.1}, "PBE0-D3(BJ)_entropy_at_298_K_J_per_mol_K": 34, "ωB97M-V_Gibbs_energy_at_1_bar_kJ_per_mol": {"298 K": -1, "500 K": -10, "700 K": -19}, "D3(BJ)_dispersion's_part_of_PBE0's_value_kJ_per_mol": 15.0}, "barrier": {"path": "One step, in the reactant's spin, in which one molecule of the co-reactant binds to the centre, and passes a hydrogen to the leaving ligand's donor atom. No other mechanism was searched, and one may be faster. Any complex of the two reactants isn't calculated here. Where a Lewis acid meets a base such as NH3 or H2O, the barrier from their complex can be higher by 100 kJ/mol or more.", "no_result": "The learned potential OrbMol-v2 found a saddle point, but neither PBE0-D3(BJ) nor ωB97M-V gave one from it that joins these reactants and products. That doesn't show that there is none."}, "species": [{"species": "P(NEtMe)3", "name": "tris(ethylmethylamino)phosphine", "formula": "C9H24N3P", "spin": "singlet", "starts_relaxed": {"by the learned potential": 48, "by DFT, until clearly higher": 2}, "in_PBE0-D3(BJ)": {"bonds_to_the_centre": [{"ligand": "NEtMe", "count": 1, "distances_Å": {"P–N": 1.736}, "bond_order": 0.83, "relaxed_force_constant_N_per_m": 332, "ligand's_intrinsic_charge_e": -0.31}, {"ligand": "NEtMe", "count": 2, "distances_Å": {"P–N": 1.695}, "bond_order": 0.91, "relaxed_force_constant_N_per_m": 375, "ligand's_intrinsic_charge_e": -0.3}], "angles_degrees": {"N–P–N": [98, 110]}, "centre's_charge_e": {"intrinsic": 0.91, "Bader": 2.1}, "dipole_moment_D": 1.12, "highest_filled_level_eV": -5.63, "orbital_gap_eV": 5.41, "zero_point_energy_kJ_per_mol": 879.4, "entropy_at_298_K_J_per_mol_K": 563, "strongest_harmonic_infrared_bands_[cm⁻¹,km/mol]": [[916, 141], [1022, 283], [2971, 176], [3005, 157], [3124, 149]], "atoms_Å": "P 0.000 0.000 0.000; C -2.407 1.569 -2.797; C -1.078 1.175 -2.179; N -1.197 0.055 -1.256; C -1.367 -1.202 -1.959; H -2.839 0.763 -3.393; H -3.126 1.839 -2.022; H -2.275 2.429 -3.457; H -0.673 2.025 -1.630; H -0.355 0.940 -2.976; H -0.531 -1.417 -2.642; H -2.285 -1.179 -2.550; H -1.445 -2.023 -1.250; C 0.314 -1.455 3.207; C 0.163 -1.985 1.788; N -0.720 -1.210 0.943; C -2.120 -1.277 1.283; H 0.727 -0.444 3.197; H 0.986 -2.092 3.785; H -0.644 -1.423 3.730; H -0.204 -3.019 1.819; H 1.144 -2.009 1.305; H -2.441 -2.324 1.343; H -2.357 -0.800 2.241; H -2.707 -0.788 0.506; C 1.078 3.586 0.850; C 0.808 2.176 1.346; N -0.296 1.527 0.674; C -1.606 2.025 1.014; H 0.220 4.243 1.004; H 1.925 4.022 1.385; H 1.314 3.578 -0.216; H 1.698 1.560 1.187; H 0.628 2.196 2.431; H -1.817 1.915 2.087; H -1.707 3.085 0.761; H -2.362 1.479 0.453"}}, {"species": "NH3", "name": "ammonia", "formula": "H3N", "smiles": "N", "spin": "singlet"}, {"species": "P(NH2)(NEtMe)2", "name": "aminobis(ethylmethylamino)phosphine", "formula": "C6H18N3P", "spin": "singlet", "starts_relaxed": {"by the learned potential": 56, "by DFT, until clearly higher": 3}, "in_PBE0-D3(BJ)": {"bonds_to_the_centre": [{"ligand": "NH2", "count": 1, "distances_Å": {"P–N": 1.728}, "bond_order": 0.87, "relaxed_force_constant_N_per_m": 344, "ligand's_intrinsic_charge_e": -0.31}, {"ligand": "NEtMe", "count": 2, "distances_Å": {"P–N": 1.701}, "bond_order": 0.9, "relaxed_force_constant_N_per_m": 355, "ligand's_intrinsic_charge_e": -0.31}], "angles_degrees": {"N–P–N": [96, 97, 112]}, "centre's_charge_e": {"intrinsic": 0.92, "Bader": 2.09}, "dipole_moment_D": 0.67, "highest_filled_level_eV": -5.94, "orbital_gap_eV": 5.74, "zero_point_energy_kJ_per_mol": 658.0, "entropy_at_298_K_J_per_mol_K": 481, "strongest_harmonic_infrared_bands_[cm⁻¹,km/mol]": [[676, 94], [719, 126], [1021, 154], [1257, 90], [3124, 89]], "atoms_Å": "P 0.000 0.000 0.000; N -0.959 0.339 1.396; H -1.121 1.334 1.484; H -1.853 -0.132 1.341; C 2.698 2.748 -0.466; C 2.276 1.292 -0.554; N 1.361 0.892 0.496; C 1.964 0.767 1.804; H 3.228 2.963 0.464; H 1.826 3.402 -0.518; H 3.369 3.000 -1.290; H 3.171 0.650 -0.543; H 1.777 1.117 -1.511; H 2.365 1.725 2.145; H 1.213 0.448 2.524; H 2.788 0.039 1.804; C 1.986 -2.695 -1.106; C 0.499 -2.482 -0.865; N 0.178 -1.663 0.287; C 0.472 -2.263 1.569; H 2.489 -1.741 -1.277; H 2.146 -3.325 -1.984; H 2.468 -3.184 -0.257; H 0.003 -3.454 -0.746; H 0.056 -2.003 -1.742; H 1.544 -2.420 1.734; H -0.025 -3.237 1.647; H 0.094 -1.624 2.365"}}, {"species": "HNEtMe", "name": "ethylmethylamine", "formula": "C3H9N", "smiles": "CCNC", "spin": "singlet"}], "run_times": ["search over shapes, conformers and spins, with the learned potential OrbMol-v2, 4 runs (4 to 37 atoms): 11 to 384 s each on 4 vCPUs (AMD EPYC).", "PBE0-D3(BJ) relaxations and vibrations, in the DFT code, 2 runs (28 to 37 atoms): 173 to 242 s each on 16 vCPUs (AMD EPYC).", "single points in four functionals, with PBE0's charges and bond orders, in the DFT code, 2 runs (28 to 37 atoms): 163 to 249 s each on 16 vCPUs (AMD EPYC, Intel Xeon).", "PBE0-D3(BJ) relaxations and vibrations, in the DFT code, 2 runs (4 to 13 atoms): 7 to 25 s each on 4 vCPUs (AMD EPYC).", "single points in four functionals, with PBE0's charges and bond orders, in the DFT code, 2 runs (4 to 13 atoms): 15 to 39 s each on 4 vCPUs (AMD EPYC).", "CCSD(T) in a triple-zeta basis, and MP2 in a quadruple-zeta one, in the DFT code, 2 runs (28 to 37 atoms): 30 to 66 s each on one H200.", "CCSD(T) in a triple-zeta basis, and MP2 in a quadruple-zeta one, in the DFT code (4 atoms): 3 s on 4 vCPUs (AMD EPYC).", "CCSD(T) in a triple-zeta basis, and MP2 in a quadruple-zeta one, in the DFT code (13 atoms): 26 s on 8 vCPUs (AMD EPYC).", "search for the saddle point, with the learned potential OrbMol-v2 (41 atoms): 2,589 s on 4 vCPUs (AMD EPYC).", "PBE0-D3(BJ) saddle search and vibrations, in the DFT code (41 atoms): 1,786 s on 16 vCPUs (AMD EPYC).", "ωB97M-V saddle search, relaxations and vibrations, in the DFT code (41 atoms): 826 s on 32 vCPUs (AMD EPYC)."]}